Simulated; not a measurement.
{"formula": "VRuBi", "space_group": "P4/nmm", "property": "Mössbauer parameters", "of": {"nucleus": "99Ru"}, "method": {"name": "r²SCAN+rVV10", "program": "dft", "known_error": "In our tests its isomer shifts missed 11 measured ones by 0.06 mm/s on average, of a range of 1.9."}, "notes": ["The parameters are for atoms at rest. Velocities are for the γ ray of 89.4 keV. The coupling is eQVzz, for the excited level's tabulated quadrupole moment Q of +231 mb (Stone, IAEA, INDC(NDS)-0833, 2021).", "The isomer shift is against Ru metal, from the density at the nucleus by a straight line that is fitted to the measured shifts of 11 sites. Four of those are complex ions, which we calculated in salts of our own choice. We haven't compared this nucleus's calculated couplings with measured ones.", "Spin–orbit coupling is left out, which can move the gradients at and beside Bi. In our tests it moved some heavy elements' by next to nothing, and Bi's in Bi₂Se₃ by over half."], "structure": {"origin_choice": 2, "cell": {"a": 3.08, "c": 11.66}, "sites": [["V", "2c", 0.25, 0.25, 0.0641], ["Ru", "2c", 0.25, 0.25, 0.8191], ["Bi", "2c", 0.25, 0.25, 0.3488]], "relaxed_in": "r²SCAN+rVV10", "starting_structure": "a calculated one from the Alexandria database"}, "values": {"sites": {"Ru": {"isomer_shift_mm_per_s": -0.24, "quadrupole_coupling_mm_per_s": -0.45, "Vzz_1e21_V_per_m2": -5.8, "asymmetry": 0, "Vzz_axis": "along c (towards a neighbouring V)"}}}, "ground_state": {"method": "r²SCAN+rVV10", "program": "dft", "energy_above_hull_meV_per_atom": 115, "magnetic_order": "none"}, "notes_on_the_results": {"notes": ["By Löwdin's projections, Ru's d orbitals hold 7.45 electrons, and dxy + dx²−y² − (dxz + dyz)/2 − dz² is −0.11, with z along the axis of Vzz. These counts move charge from anions to cations, so they compare only between sites with like neighbours, and to about 0.03 electron. A positive imbalance makes Vzz more positive, but uneven p orbitals, which aren't counted, often outweigh it."]}, "run_times": {"this_property": ["r²SCAN+rVV10 single point with electric field gradients (6 atoms, 3,380 k-points): 7 s on 16 vCPUs (AMD EPYC).", "r²SCAN+rVV10 single point with electric field gradients (6 atoms, 1,734 k-points): 18 s on 4 vCPUs (AMD EPYC).", "r²SCAN+rVV10 single point (6 atoms, 768 k-points): 14 s on 4 vCPUs (AMD EPYC).", "Together these used 4.0 vCPU-minutes."]}}